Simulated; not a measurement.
{"formula": "K2MnP2S6", "space_group": "P2_1/c", "property": "dielectric response", "method": {"name": "r²SCAN+rVV10 finite displacements for the vibrations and the Born charges, by forces and Berry phases, and HSE06 perturbation theory for the electronic permittivity, at 0 K, in its magnetic order", "program": "dft", "known_error": "In our tests of this method on magnetic insulators in which HSE06 gave a value, most of them with a U, the electronic permittivity was typically 5% from the measured one (12 crystals, whose mean errors reached 10%), and the static one typically 7% (15, many measured at room temperature, whose mean errors reached 21%)."}, "notes": ["Perturbation theory here doesn't take r²SCAN with spin, so the electronic permittivity is HSE06's, on the same structure.", "The indices and the reflectance, at normal incidence, hold well below the gap and above the vibrations, and the polarisability is by Clausius and Mossotti's relation. A single permittivity is a mean over directions, and the single index and the reflectance follow from the mean electronic permittivity. The principal indices are listed lowest first, and the birefringence is their spread.", "Tensors have x along a and y in the plane of a and b, and a Born tensor is that of the atom at its site's listed position, with a row for each direction of the field. An element's sites are numbered in the structure's order.", "The listed frequencies are harmonic, at Γ and transverse, with each degenerate set given once. Stability away from Γ wasn't calculated.", "The remaining notes are on the crystal's structure and ground state.", "Without a U, the gap in r²SCAN+rVV10 of a compound with moments on an open d shell can be several times too narrow.", "r²SCAN+rVV10 can choose the wrong magnetic order, or give one to a crystal that really has none."], "structure": {"cell": {"a": 6.158, "b": 12.076, "c": 8.488, "beta": 122.85}, "sites": [["K", "4e", 0.309, 0.1869, 0.5302], ["Mn", "2a", 0, 0, 0], ["P", "4e", 0.3476, 0.5364, 0.3634], ["S", "4e", 0.0645, 0.0791, 0.7427], ["S", "4e", 0.2145, 0.6701, 0.4305], ["S", "4e", 0.459, 0.0656, 0.263]], "relaxed_in": "r²SCAN+rVV10", "starting_structure": "a calculated one from the Materials Project"}, "values": {"static_permittivity": 8.25, "electronic_permittivity": 4.04, "ionic_permittivity": 4.2, "refractive_index": 2.01, "principal_refractive_indices": [1.911, 1.951, 2.162], "birefringence": 0.251, "reflectance_below_the_gap": 0.113, "electronic_polarisability_Å3_per_formula_unit": 31.9, "static_permittivity_tensor": [[9.39, 0, 0.69], [0, 7.77, 0], [0.69, 0, 7.58]], "electronic_permittivity_tensor": [[4.68, 0, -0.02], [0, 3.81, 0], [-0.02, 0, 3.65]], "born_charges_e": [{"site": "K", "mean": 1.31, "tensor": [[1.21, 0.08, -0.06], [0.07, 1.43, -0.01], [-0.08, -0.03, 1.28]]}, {"site": "Mn", "mean": 2.0, "tensor": [[3.32, 0.01, -0.03], [-0.09, 1.14, 0.15], [-0.2, 0.22, 1.55]]}, {"site": "P", "mean": 2.06, "tensor": [[3.38, 0.12, -0.45], [0.1, 1.66, 0.4], [-0.21, 0.28, 1.13]]}, {"site": "S1", "mean": -1.39, "tensor": [[-1.89, 0.34, -0.07], [0.27, -1.1, 0.35], [-0.12, 0.47, -1.19]]}, {"site": "S2", "mean": -1.48, "tensor": [[-1.93, 0.42, 0.21], [0.36, -1.76, -0.16], [0.09, 0.04, -0.76]]}, {"site": "S3", "mean": -1.49, "tensor": [[-2.43, 0.21, 0.38], [0.25, -0.8, -0.22], [0.42, -0.26, -1.23]]}], "infrared_active_frequencies_cm-1": [37, 43, 64, 66, 70, 87, 90, 95, 103, 112, 113, 117, 122, 130, 131, 149, 155, 188, 188, 194, 196, 219, 224, 265, 268, 279, 282, 449, 450, 588, 596, 607, 608], "permittivity_that_each_adds": [0.0, 0.14, 0.73, 0.21, 0.21, 0.02, 0.2, 0.51, 0.09, 0.02, 0.27, 0.16, 0.0, 0.01, 0.13, 0.1, 0.03, 0.01, 0.51, 0.0, 0.29, 0.03, 0.01, 0.1, 0.0, 0.0, 0.09, 0.04, 0.01, 0.07, 0.14, 0.08, 0.0], "other_optical_frequencies_cm-1": [31, 36, 58, 66, 82, 99, 101, 105, 110, 120, 133, 134, 182, 184, 185, 185, 231, 232, 246, 252, 289, 292, 384, 385, 555, 556, 570, 579, 589, 594], "highest_polar_longitudinal_frequency_cm-1": 643}, "ground_state": {"method": "r²SCAN+rVV10", "program": "dft", "energy_above_hull_meV_per_atom": 0, "magnetic_order": "antiferromagnetic"}, "notes_on_the_results": {"notes": ["Of the 4.20 that the ions add to the mean permittivity, 0.73 comes from the vibration at 64 cm⁻¹ (kinetic energy 43% K, 30% S and 20% Mn), 0.51 from that at 95 cm⁻¹ (36% Mn, 32% K and 22% S) and 0.51 from that at 188 cm⁻¹ (55% Mn and 34% S). The lowest vibration that adds 0.1 or more is at 43 cm⁻¹ (57% S, 19% Mn and 18% P), and adds 0.14. The polar vibrations' mean frequency, weighted by what each adds and taken over inverse squares, is 91 cm⁻¹.", "The lowest optical vibration's kinetic energy is 87% S, and the highest one's 63% P and 36% S.", "The structure's symmetry forbids piezoelectricity.", "For comparison, the crystal was relaxed again and calculated wholly in PBEsol, with a U of 3.9 eV on Mn, without dispersion forces. Its volume there is 2.4% larger. Its gap on the k-mesh is then 2.67 eV. That gives a mean electronic permittivity of 4.43 and a static one of 8.76, with the lowest vibration at 32 cm⁻¹. That relaxation, and any run in PBEsol with phonons or Berry phases, count in this record's times, but not in its values."]}, "run_times": {"this_property": ["r²SCAN+rVV10 finite-difference Γ-point phonons with their ground state (44 atoms, 20 k-points, spin-polarised): 10 min on 16 vCPUs (AMD EPYC).", "r²SCAN+rVV10 single point with Berry-phase polarisation, 34 runs (44 atoms, 36 k-points, spin-polarised): 21 s to 2.6 min each on 16 vCPUs, summing to 42 min.", "HSE06 single point (44 atoms, 6 k-points, spin-polarised): 92 s on 16 vCPUs (Intel Xeon).", "HSE06 DFPT permittivity and Born charges with their ground state (44 atoms, 6 k-points, further k-points of its own for the field's response, spin-polarised): 23 min on 32 vCPUs (Intel Xeon).", "PBEsol+U single point, 2 runs (44 atoms, spin-polarised): 11 s (12 k-points) and 21 s (45 k-points) on 16 vCPUs (AMD EPYC).", "PBEsol+U relaxation (44 atoms, 12 k-points, spin-polarised, 9 steps): 33 s on 16 vCPUs (AMD EPYC).", "PBEsol+U single point with band energies, 2 runs (44 atoms, 45 k-points, spin-polarised): 54 s (bands at 31 k-points) and 67 s (bands at 40 k-points) on 16 vCPUs (AMD EPYC).", "PBEsol+U DFPT Γ-point phonons, permittivity and Born charges with their ground state (44 atoms, 20 k-points, further k-points of its own for the field's response, spin-polarised): 13 min on 16 vCPUs (AMD EPYC).", "Together these used 31 vCPU-hours."]}}